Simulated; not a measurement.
{"formula": "DyRh3C", "space_group": "Pm-3m", "property": "orbital make-up of the electronic states", "method": {"name": "r²SCAN, with Löwdin's projections of the states", "program": "our DFT code", "known_error": "In our tests on 61 crystals, our DFT code and VASP agreed within 0.05 eV on a centre and 1 point on a share nine times in ten, but another choice of orbitals often changes a share by 10 to 60% of itself, and typically moves a centre by 0.1 eV, or by 0.3 for an early metal's d and 0.7 for a metal's p."}, "notes": ["Our DFT code projects the states on free atoms' orbitals, made orthogonal by Löwdin's method, and our own script averages over energy, so counts and shares are approximate.", "A shell's centre is the mean energy of the middle 80% of its filled states, over all its element's atoms, and its marks are the means around their 10% and 90% points. Its count includes its share of the bonds, so a formally empty shell has one too.", "Energies are from the Fermi level, and states are counted down to −12 eV, or −17 for Dy 5d and C 2p. A shell may have gaps between its marks, so its centre is a mean and needn't be a level. Weight in a distant band can pull a mark far out, and the centre too.", "Densities of states are of both spins, and are converged to about 5%, except beside narrow peaks and in dips. Those at the Fermi level are averaged over about 0.1 eV, so beside a steep edge they take in its tail.", "The rest of the states lies in shells that aren't named, such as most elements' outer s, or in no orbital, as between the atoms. Most metals' empty p shells aren't projected on, so their neighbours' counts and shares take in part of that weight.", "The d shell of Dy is wide enough to take in part of the neighbours' states, so its weight in the filled states and at the Fermi level can be too high.", "The remaining notes are on the crystal's structure and ground state.", "Dy is calculated as trivalent, with its 4f electrons held in the core, so their moment and levels are left out. Its PAW file is pslibrary's, regenerated with an added f projector that was set by agreement with VASP."], "values": {"filled_shells": {"Dy 5d": {"electrons_per_atom": 2.0, "centre_eV": -3.35, "lower_mark_eV": -5.5, "upper_mark_eV": -1.6}, "Rh 4d": {"electrons_per_atom": 8.1, "centre_eV": -3.0, "lower_mark_eV": -5.6, "upper_mark_eV": -1.1}, "C 2p": {"electrons_per_atom": 3.1, "centre_eV": -6.0, "lower_mark_eV": -7.6, "upper_mark_eV": -3.1}}, "states_at_the_fermi_level_per_eV_per_atom": 0.097, "mean_states_per_eV_per_atom_in_ranges_from_the_fermi_level": {"−1.5 to 0 eV": 0.49, "−0.3 to 0 eV": 0.14, "0 to 0.3 eV": 0.14, "0 to 1.5 eV": 0.55}, "shares_at_the_fermi_level_percent": {"Rh 4d": 74, "C 2p": 11, "Dy 5d": 3, "the rest": 12}, "states_at_the_fermi_level_per_eV_per_atom_of_its_element": {"Dy 5d": 0.014, "Rh 4d": 0.12, "C 2p": 0.053}}, "structure": {"cell": {"a": 4.143}, "sites": [["Dy", "1a", 0, 0, 0], ["Rh", "3c", 0, 0.5, 0.5], ["C", "1b", 0.5, 0.5, 0.5]], "relaxed_in": "r²SCAN", "starting_structure": "a calculated one from the Materials Project"}, "ground_state": {"method": "r²SCAN", "program": "our DFT code", "energy_above_hull_meV_per_atom": 17, "magnetic_order_without_4f_moments": "none"}, "notes_on_the_results": {"notes": ["Within 1.5 eV of the Fermi level the density of states, per eV and atom and averaged over about 0.1 eV, is highest (0.87) at the lower end of that range. Within 1.5 eV of the Fermi level it is lowest (0.082) at −0.10 eV."]}, "run_times": {"this_property": ["Our DFT code, r²SCAN single point with density of states (5 atoms, 9×9×9 k-mesh, 16×16×16 k-mesh for the density of states): 12 s on 4 vCPUs (AMD EPYC)."]}}